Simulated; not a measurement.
{"formula": "CsUH2Cl8", "space_group": "P-1", "property": "band gap", "method": {"name": "HSE06, without phonons or spin–orbit coupling", "program": "dft", "known_error": "We have no test on such magnets, and in our tests on four magnetic dioxides of actinides HSE06 missed the measured gap by 0.3 eV on average."}, "notes": ["The least direct gap is taken within one spin.", "Spin–orbit coupling, which is left out, splits a partly filled f shell, and may change this gap markedly.", "Coordinates of k are in the reciprocal axes of the conventional cell.", "The remaining notes are on the crystal's structure and ground state.", "A partly filled 5f shell has several states in r²SCAN, and a calculation can end in one that is up to 0.1 eV per atom above the lowest, with another gap and another ranking of the magnetic orders. In our tests against measurement, r²SCAN bound uranium's fluorides and chlorides too strongly, by 0.06 to 0.24 eV per atom, and most at its highest valences.", "The ground state's moments on uranium are the spins alone, without the orbital moments that spin–orbit coupling brings. The real moments on uranium, and their order, may be quite different, or they may vanish.", "r²SCAN puts the filled 5f levels of uranium too high and the empty ones too low, so the real gap may be much wider than r²SCAN's, as it was by 1.5 to 2 eV in our tests of three dioxides.", "r²SCAN+rVV10 can choose the wrong magnetic order, or give one to a crystal that really has none."], "caution": "The crystal's structure or ground state is in some doubt; see the notes after the results.", "structure": {"cell": {"a": 6.444, "b": 6.349, "c": 8.185, "alpha": 81.75, "beta": 104.57, "gamma": 98.34}, "sites": [["Cs", "1a", 0, 0, 0], ["U", "1f", 0.5, 0, 0.5], ["H", "2i", 0.1693, 0.5933, 0.7299], ["Cl", "2i", 0.2203, 0.5482, 0.8935], ["Cl", "2i", 0.325, 0.3161, 0.3286], ["Cl", "2i", 0.1325, 0.7767, 0.4527], ["Cl", "2i", 0.5514, 0.8899, 0.2293]], "relaxed_in": "r²SCAN+rVV10", "starting_structure": "a calculated one from the Alexandria database"}, "values": {"band_gap_eV": 3.76, "gap_type": "indirect", "valence_top_at": "zone-boundary point k = (0, 0.5, 0.5)", "conduction_bottom_at": "zone-boundary point k = (0.5, 0, 0)", "least_direct_gap_eV": 3.81, "least_direct_gap_at": "zone-boundary point k = (0, 0.5, 0.5)", "band_gap_with_spin_orbit_eV": null}, "ground_state": {"method": "r²SCAN+rVV10", "program": "dft", "energy_above_hull_meV_per_atom": 0, "band_gap_eV": 1.69, "band_gap_with_spin_orbit_eV": 1.42, "magnetic_order": "ferromagnetic", "kind_of_order_is_decided_in_this_method": false}, "notes_on_the_results": {"notes": ["Both edges belong to the majority spin.", "HSE06 with spin–orbit coupling isn't set up here for magnets. The change that the coupling makes in r²SCAN+rVV10 would leave a gap of 3.49 eV, but what it does to this partly filled shell there needn't hold in HSE06.", "The remaining notes are on the crystal's structure and ground state.", "The crystal's relaxation moved far from the starting structure.", "The crystal's strongest bonds, judged by their lengths, formed layers before its relaxation, and now form a three-dimensional network.", "The magnetic order is undecided, since the lowest states are too close to rank with confidence."]}, "run_times": {"this_property": ["HSE06 single point with band energies, 2 runs (12 atoms, 32 k-points, bands at 4 k-points, spin-polarised): 5.4 to 6.4 min each on 16 vCPUs (Intel Xeon).", "PBEsol+U single point, 2 runs (12 atoms, 12 k-points, spin-polarised): 11 to 13 s each on 4 vCPUs (Intel Xeon).", "PBEsol+U search for the lowest filling of the orbitals (12 atoms, 12 k-points, spin-polarised, light settings): 82 s on 4 vCPUs (Intel Xeon).", "Together these used 3.3 vCPU-hours."]}}